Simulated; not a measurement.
{"formula": "LaYPdCu", "space_group": "Amm2", "property": "Bader charges", "method": {"name": "r²SCAN, with Bader's analysis of the density", "program": "our DFT code", "known_error": "In our tests on over 100 crystals, our DFT code's and VASP's mean charges of an element differed by 0.01 e in the median, and by about 0.3 e at most, in perchlorates, where our DFT code's match a calculation with all the electrons."}, "notes": ["A Bader charge is not an oxidation state: in a salt it's usually smaller, and in an alloy it also counts how the atoms share the space.", "Our own script averages the atoms' charges, and gives any maximum of the density on a bond between two like atoms of a non-metal or metalloid to those atoms.", "Electrons between the atoms, as in an electride, count as an atom's unless the density has a maximum there."], "structure": {"cell": {"a": 4.563, "b": 3.901, "c": 10.668}, "sites": [["La", "2a", 0, 0, 0], ["Y", "2b", 0.5, 0, 0.2748], ["Pd", "2b", 0.5, 0, 0.5664], ["Cu", "2a", 0, 0, 0.7176]], "relaxed_in": "r²SCAN", "starting_structure": "a calculated one from the Alexandria database"}, "values": {"mean_charges_e": {"La": 1.29, "Y": 1.56, "Pd": -1.62, "Cu": -1.23}, "mean_basin_volumes_Å3": {"La": 23.7, "Y": 18.1, "Pd": 28.5, "Cu": 24.7}}, "ground_state": {"method": "r²SCAN", "program": "our DFT code", "energy_above_hull_meV_per_atom": 20, "magnetic_order": "none"}, "run_times": {"this_property": ["Our DFT code, r²SCAN single point with Bader charges (4 atoms, 2,352 k-points): 62 s on 4 vCPUs (AMD EPYC)."]}}